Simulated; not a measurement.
{"formula": "Ca2AuGe", "space_group": "P4/mmm", "property": "electric field gradients and quadrupole couplings", "method": {"name": "r²SCAN", "program": "dft", "known_error": "These runs use's own PAW data, which differ from the ground state's."}, "notes": ["The gradients are for atoms at rest. Vzz is the tensor's principal value of largest size. A coupling is the size of eQVzz/h, for the isotope's tabulated quadrupole moment Q (Stone, IAEA, INDC(NDS)-0833, 2021).", "Spin–orbit coupling is left out, which can move the gradients at and beside Au. In our tests it moved some heavy elements' by next to nothing, and Bi's in Bi₂Se₃ by over half."], "caution": "Some of these results are doubtful; see the notes after them.", "values": {"sites": {"Ca": {"Vzz_1e21_V_per_m2": -1.04, "asymmetry": 0.1, "isotope": "43Ca", "quadrupole_coupling_size_MHz": 1.03, "highest_NQR_line_MHz": 0.221}, "Au": {"Vzz_1e21_V_per_m2": -4.23, "asymmetry": 0.0, "Vzz_axis": "along c (towards a neighbouring Au)", "isotope": "197Au", "quadrupole_coupling_size_MHz": 55.9, "highest_NQR_line_MHz": 27.9}, "Ge": {"Vzz_1e21_V_per_m2": 10.8, "asymmetry": 0.0, "isotope": "73Ge", "quadrupole_coupling_size_MHz": 51.2, "highest_NQR_line_MHz": 8.53}}}, "structure": {"cell": {"a": 5.224, "c": 3.452}, "sites": [["Ca", "2e", 0, 0.5, 0.5], ["Au", "1a", 0, 0, 0], ["Ge", "1c", 0.5, 0.5, 0]], "relaxed_in": "r²SCAN", "starting_structure": "a calculated one from the Alexandria database"}, "ground_state": {"method": "r²SCAN", "program": "dft", "energy_above_hull_meV_per_atom": 78, "magnetic_order": "none"}, "notes_on_the_results": {"notes": ["By Löwdin's projections in the DFT code, Au's d orbitals hold 9.72 electrons, and dxy + dx²−y² − (dxz + dyz)/2 − dz² is +0.01, with z along the axis of Vzz. These counts move charge from anions to cations, so they compare only between sites with like neighbours, and to about 0.03 electron. A positive imbalance makes Vzz more positive, but uneven p orbitals, which aren't counted, often outweigh it.", "The gradient at Au is less sure than the known error says. Those of linear gold(I) were 11 to 38% too small, and those of square-planar gold(III) up to 1.9 mm/s off, most of all where the measured one is near zero.", "At Ca and Ge, a coarser mesh of k-points may change the gradient by up to a quarter, or by 0.04 × 10²¹ V/m² where it is small."]}, "run_times": {"this_property": ["r²SCAN single point with electric field gradients (4 atoms, 10,350 k-points): 2.0 min on 4 vCPUs (Intel Xeon).", "r²SCAN single point with electric field gradients on a coarser k-mesh as a check (4 atoms, 4,114 k-points): 40 s on 4 vCPUs (Intel Xeon).", "r²SCAN single point (4 atoms, 2,106 k-points): 32 s on 4 vCPUs (Intel Xeon).", "Together these used 13 vCPU-minutes."]}}